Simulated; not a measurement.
{"formula": "Ge3N4", "space_group": "P31c", "property": "point defect", "of": {"defect": "interstitial N"}, "method": {"name": "HSE06 supercell at one k-point, with the atoms held where r²SCAN left them after a search in PBEsol, and corrected for its size", "program": "VASP 6.6.1, with our DFT code for the band gap and the permittivities, and pydefect 0.10.1 for the correction", "known_error": "This sort of defect wasn't checked systematically, but donors' levels deeper than 0.1 eV were 0.3 eV from measured ones on average, and anion vacancies' 0.5 eV."}, "notes": ["Charges from +3 to −3 were calculated, in a supercell of 84 atoms whose images lie 10.1 Å apart. There, at one mean-value k-point, away from Γ, VASP relaxed 28 defect structures with PBEsol, and then, with r²SCAN, the best at each charge that the defect held. A relaxation stops, often at its first step in the second functional, once it is predicted to gain under 4 meV more in the first or 8 meV in the second, and that gain is counted. One that runs out of steps may have up to 50 meV left. The size correction (after Kumagai and Oba) uses a static permittivity of 9.1 to 9.2 by axis.", "The search stops at a charge of +3, though the defect has more electrons to lose. So a level may be missing where the Fermi level is low.", "Each charge's spin was chosen at a k-point that splits degenerate levels, and in PBEsol unless another came close there, so a higher one may be the true one. Only its likeliest places were calculated, so a lower one may have been missed. Only the nearest neighbours are listed, so longer bonds may be left out.", "The remaining notes are on the crystal's structure and ground state.", "The gap in r²SCAN is typically 20 to 30% too narrow, by our tests."], "caution": "Some of these results are doubtful; see the notes after them.", "structure": {"cell": {"a": 8.215, "c": 5.94}, "sites": [["Ge", "6c", 0.0823, 0.5115, 0], ["Ge", "6c", 0.0859, 0.8326, 0.2963], ["N", "2a", 0, 0, 0.2972], ["N", "2b", "1/3", "2/3", 0.9391], ["N", "6c", 0.0032, 0.6835, 0.0428], ["N", "6c", 0.0447, 0.3884, 0.2722]], "relaxed_in": "r²SCAN", "starting_structure": "a calculated one from the Materials Project"}, "values": {"host_band_gap_eV": 3.8, "stable_charges": [3, 1, -1, -3], "further_charges_may_be_stable": true, "transition_levels": [{"charges": "+3/+1", "above_valence_band_eV": 0.97, "below_conduction_band_eV": 2.82}, {"charges": "+1/-1", "above_valence_band_eV": 2.43, "below_conduction_band_eV": 1.37}, {"charges": "-1/-3", "above_valence_band_eV": 3.38, "below_conduction_band_eV": 0.41}]}, "ground_state": {"method": "r²SCAN", "program": "our DFT code", "energy_above_hull_meV_per_atom": 0, "magnetic_order": "none"}, "notes_on_the_results": {"notes": ["VASP then ran HSE06 on seven of the defect's structures and on the perfect cell, with the atoms held. Those are the states that were stable in r²SCAN or might become so, and the hybrid hasn't tested any other charge. The valence-band top is the perfect cell's highest level, moved by r²SCAN's step from its k-point to the true top, and the gap of 3.8 eV is HSE06's by our DFT code.", "As the Fermi level rises through the gap, the defect's charge goes from +3 to +1, then −1, then −3. (+3/+1) lies 0.97 eV above the valence-band top and 2.82 eV below the conduction-band bottom. It takes more than one electron at once, but there the charge +2 lies 0.07 eV higher, so near that a negative U isn't shown. (+1/−1) lies 2.43 eV above the valence-band top and 1.37 eV below the conduction-band bottom. It takes more than one electron at once, but there the charge 0 lies 0.08 eV higher, so near that a negative U isn't shown. (−1/−3) lies 3.38 eV above the valence-band top and 0.41 eV below the conduction-band bottom. It takes more than one electron at once (negative U), and there the charge −2 lies 0.23 eV higher.", "Counting from the valence-band top, the study from r²SCAN's energies, in the same gap, has (+3/+1) at 0.91 eV; (+1/−1) at 2.49 eV; (−1/−3) at 3.15 eV.", "At a charge of −3, it has 3 Ge at 1.85 to 2.07 Å, and one N atom has moved 1.3 Å away from it. At a charge of −1, it has 1 N at 1.41 Å. At a charge of +1, with two unpaired electrons and 79% of the atoms' spin on one N, it has 1 N at 1.37 Å. At a charge of +3, it has 1 N at 1.12 Å, and one N atom has moved 0.7 Å towards it.", "At a charge of +3, HSE06 leaves a force of 1.8 eV/Å, net of any in the perfect cell, on an atom, so that state might gain up to some tenths of an eV by relaxing.", "HSE06 often makes so wide a gap too narrow, by a few tenths of an eV or, in the widest, by over 2 eV, so levels may lie further from one edge or both than is given, and one just inside the true gap may be missed."]}, "run_times": {"this_property": ["Our DFT code, r²SCAN single point (28 atoms, 36 k-points): 20 s on 4 vCPUs (AMD EPYC).", "Our DFT code, HSE06 single point with band energies (28 atoms, 36 k-points, bands at 1 k-point): 1.8 min on 16 vCPUs (AMD EPYC).", "Our DFT code, r²SCAN single point with band energies (28 atoms, 80 k-points, bands at 4 k-points): 23 s on 4 vCPUs (AMD EPYC).", "Our DFT code, r²SCAN DFPT Γ-point phonons, permittivity and Born charges with their ground state (28 atoms, 80 k-points, further k-points of its own for the field's response): 2.8 min on 16 vCPUs (AMD EPYC).", "pydefect, finite-size charge corrections, 38 runs: 2 to 4 s each on 4 vCPUs (AMD EPYC), summing to 94 s.", "Its runs, timed or not, include those on the perfect crystal, and the semilocal search for the defect's structures."]}}